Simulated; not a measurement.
{"formula": "YRh3C", "space_group": "Pm-3m", "property": "electron–phonon coupling and superconductivity", "method": {"name": "Harmonic phonons and their coupling to the electrons by linear response in r²SCAN, without spin–orbit coupling, and then the isotropic Eliashberg equations, with an assumed μ* of 0.13, the conventional value (arXiv:cond-mat/9604124), which we take at the phonons' root mean square energy", "program": "dft", "known_error": "In our tests on 39 superconductors it gave 0.3 to 5.5 times the measured transition temperature, and typically 1.3 times, on 20 its λ was typically 1.5 times the value inferred from experiment, and a few metals that hardly superconduct, or don't, got transitions of up to 12 K."}, "notes": ["The mesh of phonons stands for a supercell 12 Å wide. The electrons' smearing of 0.4 eV, with which the phonons were calculated, can hide a weak charge-density wave. For the sums over the Fermi surface, the phonons and their coupling were interpolated onto a much denser mesh.", "A transition temperature of zero means that none was found down to 0.1 K."], "caution": "Some of these results are doubtful; see the notes after them.", "structure": {"cell": {"a": 4.151}, "sites": [["Y", "1a", 0, 0, 0], ["Rh", "3c", 0, 0.5, 0.5], ["C", "1b", 0.5, 0.5, 0.5]], "relaxed_in": "r²SCAN", "starting_structure": "a calculated one from the Materials Project"}, "values": {"electron_phonon_coupling_lambda": 0.12, "lambda_by_the_element_that_moves": {"Y": 0.02, "Rh": 0.09, "C": 0.02}, "three_lowest_branches_share_of_lambda_percent": 31, "most_strongly_coupled_share_of_the_zone_that_gives_half_of_lambda_percent": 6, "superconducting_temperature_K": 0.0, "superconducting_temperature_at_other_mu_star_K": {"0.10": 0, "0.16": 0}, "superconducting_temperature_anisotropic_K": 0.0, "sommerfeld_coefficient_with_phonon_enhancement_mJ_per_K2_per_mol_of_formula_units": 1.2, "states_of_both_spins_at_fermi_level_per_eV_per_atom": 0.09, "plasma_energy_eV": 2.0, "root_mean_square_fermi_speed_1e6_m_per_s": 0.47, "coupling_weighted_logarithmic_mean_phonon_energy_meV": 16, "coupling_weighted_root_mean_square_phonon_energy_meV": 25, "lambda_times_mean_square_phonon_energy_meV2": 78, "phonon_energy_below_which_half_of_lambda_lies_meV": 16, "highest_phonon_energy_meV": 76}, "ground_state": {"method": "r²SCAN", "program": "dft", "energy_above_hull_meV_per_atom": 8, "magnetic_order": "none"}, "notes_on_the_results": {"notes": ["With an eighth of the points on the mesh for the Fermi surface, λ comes out 7% higher. That is usually mostly the coarser mesh's own error, and no error bar. The full mesh's density of states is within 3% of the converged one. The phonons' own mesh wasn't refined. The phonons were calculated directly at none of the wavevectors that would double the primitive cell, so an instability there could be missed."]}, "run_times": {"this_property": ["r²SCAN single point, 2 runs (5 atoms): 5 s (128 k-points) and 7 s (1,372 k-points) on 4 vCPUs (AMD EPYC).", "r²SCAN relaxation (5 atoms, 9×9×9 k-mesh, 4 steps): 7 s on 4 vCPUs (AMD EPYC).", "r²SCAN DFPT electron–phonon coupling with its ground state, Boltzmann resistivity and Eliashberg equations (5 atoms, 9×9×9 k-mesh, 3×3×3 q-mesh, 24×24×24 fine k- and q-mesh): 8.2 min on 16 vCPUs (AMD EPYC).", "Together these used 2.2 vCPU-hours."]}}